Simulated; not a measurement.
{"formula": "Co2FeGa", "space_group": "Fm-3m", "property": "a structure, formation energy and energy above competing phases from up to four learned potentials", "method": {"name": "a look by learned potentials, starting from the crystal as relaxed in r²SCAN", "program": "UPET 0.3.1; MACE 0.3.16; ASE 3.30", "run_in": "the learned potential PET-OMATPES", "as_run": ["Learned potentials relaxed the crystal again, with its symmetry kept, so the structure and all values here come from their relaxations and not from DFT's. They give no moments and no gap. This is PET-OMATPES's structure."], "in_general": "Up to four learned potentials, and not DFT, relax the crystal, its elements and its likeliest competing phases: PET-MAD 1.6 and PET-OMATPES, which learned r²SCAN, and PET-OMat and MACE-MPA-0, which learned PBE. The first that suits it gives the values. None has dispersion or tells magnetic orders apart. For nine in ten dense, nonmagnetic crystals, volume was within 1% of r²SCAN's, and energy above competing phases within 25 meV per atom. ASE relaxes each structure, and our own scripts compare their energies. A gas is taken as a solid, with a fixed correction to r²SCAN's gas in the potentials that learned that functional."}, "notes": ["potential | learned from | space group | volume (Å³ per atom) | formation energy (eV per atom) | height above the lowest mixture (meV per atom)", "Fixed settings of the potentials' relaxations of a crystal and its competing phases, unless a run says otherwise: BFGS moves the atoms and the cell together, in steps of up to 0.15 Å, until the forces are under 0.003 eV/Å or ten energies in a row lie within 0.04 meV per atom. It stops after 300 steps, or fewer in a cell of over 20 atoms, and has then settled only if its energy moved by under 2 meV per atom in the last fifth of those steps."], "caution": "Some of these results are doubtful; see the notes after them.", "structure": {"cell": {"a": 5.671}, "sites": [["Co", "8c", 0.25, 0.25, 0.25], ["Fe", "4a", 0, 0, 0], ["Ga", "4b", 0.5, 0.5, 0.5]], "relaxed_in": "r²SCAN", "starting_structure": "a measured one from the Crystallography Open Database"}, "values": {"volume_in_a_learned_potential_at_its_own_relaxed_structure_in_Å³_per_atom": 11.38, "formation_energy_in_a_learned_potential_at_its_own_relaxed_structures_in_eV_per_atom": -0.276, "energy_above_competing_phases_in_a_learned_potential_at_its_own_relaxed_structures_in_meV_per_atom": -18}, "notes_on_the_results": {"notes": ["Learned potentials relaxed the crystal again, with its symmetry kept, so the structure and all values here come from their relaxations and not from DFT's. They give no moments and no gap. This is PET-OMATPES's structure.", "Relaxed Co₂FeGa: space group Fm-3m, 4 atoms in the primitive cell, 11.38 Å³ per atom, 8.88 g/cm³", "{\"group\": \"Fm-3m\", \"cell\": {\"a\": 5.668}, \"sites\": [[\"Co\", \"8c\", 0.25, 0.25, 0.25], [\"Fe\", \"4a\", 0, 0, 0], [\"Ga\", \"4b\", 0.5, 0.5, 0.5]]}", "Neighbours: Co has 4 Fe at 2.45 Å, 4 Ga at 2.45 Å and 6 Co at 2.83 Å. Fe has 8 Co at 2.45 Å and 6 Ga at 2.83 Å. Ga has 8 Co at 2.45 Å and 6 Fe at 2.83 Å.", "PET-OMATPES | r²SCAN | Fm-3m | 11.38 | −0.276 | −18", "PET-OMat | PBE | Fm-3m | 11.70 | −0.224 | −20", "MACE-MPA-0 | PBE | Fm-3m | 11.80 | −0.234 | −23", "Each potential's energies are on its own scale. It relaxed the elements too, and the listed phases that were likeliest to compete: 17 compounds of other formulas. In PET-OMATPES the energy above these competing phases is −18 meV per atom, which is the height above the mixture.", "PET-MAD is left out, since it learned from calculations without spin. Given the above, the following numbers count as no result, and can be far off. PET-MAD gave a volume of 10.81 Å³ per atom, a formation energy of −0.094 eV per atom and a height of 206 meV per atom above the lowest mixture.", "In PET-OMATPES, PET-OMat and MACE-MPA-0, the lowest mixture is 57% Fe₃Co₈Ga₅ (structure by analogy, space group R-3m) and 43% Fe₂Co₃Ga (from Alexandria, space group P-3m1), by atoms. In PET-MAD, it is 60% Fe₅Co₆Ga (from Alexandria, space group Immm) and 40% CoGa (from the Materials Project, space group Pm-3m), by atoms.", "In our tests against r²SCAN, PET-OMATPES's formation energies were typically 0.1 eV too high for each Fe (with a scatter of 0.15) and 0.1 eV too low for each Co (with a scatter of 0.1).", "Relaxing the crystal took 3 steps in PET-OMATPES (from PET-OMat's result), 2 steps in PET-OMat and 3 steps in MACE-MPA-0."], "on_the_method": {"caveats": ["In our tests against r²SCAN, PET-OMATPES's formation energies were typically 0.1 eV too high for each Fe (with a scatter of 0.15) and 0.1 eV too low for each Co (with a scatter of 0.1)."]}}, "run_times": {"this_calculation": ["The learned potentials MACE-MPA-0, PET-MAD, PET-OMat and PET-OMATPES, relaxation in each, 23 runs: from 15 s (2 atoms) to 38 s (17 atoms) on 4 vCPUs, summing to 11 min."]}}